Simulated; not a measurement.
{"formula": "Sr2Ni(SeO3)3", "space_group": "P-1", "property": "surface energy and band edges", "of": {"face": "(1 -1 0)", "termination": "O, with SeO at 0.32 Å beneath it as cut"}, "method": {"name": "r²SCAN+U (U = 2.4 eV on Ni) on a slab, with HSE06 for the band edges that are marked so", "program": "dft", "known_error": "Magnets with a gap are untested, and on ten faces of other crystals ionisation energies were on average 0.8 eV too low in r²SCAN and 0.4 eV off in HSE06, and up to 1.7 and 1.1 too low. No slab in those tests had a U."}, "notes": ["The slab was started in the crystal's magnetic order, and no other was tried at the face.", "The band edges are the crystal's own, and leave out the face's states in the gap.", "The moments are sizes, for each element's outermost atoms, however deep those lie. Each is within a sphere whose radius is about 0.4 of its atom's shortest bond, so a change in that bond at the face changes the value by that alone.", "The cut breaks 2.4 Ni–O (2.06 Å), 2.4 Se–O (1.71 Å) and 2.4 Sr–O (2.62 Å) bonds per nm², for the two new faces together.", "With a U, the d or f electrons at a face may have several states, and no other was sought.", "The slab is bare and stoichiometric. A learned potential (PET-OMat) chose its cut and starting positions, from which r²SCAN+U relaxed it, with its middle held. A reconstruction may have been missed.", "The remaining notes are on the crystal's structure and ground state.", "In our tests on oxides of divalent Mn or Ni, the gap in r²SCAN with a U was mostly too narrow, by up to 1.8 eV.", "r²SCAN+U can choose the wrong magnetic order, or give one to a crystal that really has none."], "caution": "Some of these results are doubtful; see the notes after them.", "structure": {"cell": {"a": 7.305, "b": 7.622, "c": 8.732, "alpha": 103.06, "beta": 105.59, "gamma": 95.25}, "sites": [["Sr", "2i", 0.1264, 0.4826, 0.3049], ["Sr", "2i", 0.2556, 0.9148, 0.1107], ["Ni", "2i", 0.4046, 0.6648, 0.7468], ["Se", "2i", 0.1375, 0.9165, 0.7043], ["Se", "2i", 0.2666, 0.3625, 0.9117], ["Se", "2i", 0.4042, 0.2128, 0.5448], ["O", "2i", 0.0091, 0.1239, 0.1815], ["O", "2i", 0.026, 0.2949, 0.854], ["O", "2i", 0.135, 0.6979, 0.5973], ["O", "2i", 0.2697, 0.589, 0.9097], ["O", "2i", 0.328, 0.3612, 0.1139], ["O", "2i", 0.3352, 0.4229, 0.5731], ["O", "2i", 0.3573, 0.9443, 0.849], ["O", "2i", 0.3709, 0.7503, 0.3266], ["O", "2i", 0.4372, 0.187, 0.3566]], "relaxed_in": "r²SCAN+U (U = 2.4 eV on Ni)", "starting_structure": "a calculated one from the Materials Project", "slab": {"atoms": 180, "thickness_A": 16.5, "surface_cell": {"a": 10.64, "b": 15.55, "gamma": 81.3}}}, "values": {"surface_energy_J_per_m2": 0.35, "ionisation_energy_eV": 6.22, "electron_affinity_eV": 2.6, "ionisation_energy_hse06_eV": 6.8, "electron_affinity_hse06_eV": 2.14, "gap_at_face_eV": 3.16, "empty_surface_states_below_conduction_bottom_eV": 0.45, "tensile_surface_stress_averaged_over_directions_N_per_m": 0.6, "outer_atoms_move_out_from_slab_middle_A": {"O": -0.39}, "moment_within_spheres_of_topmost_atoms_μB": {"Ni": 1.67}, "their_moment_within_spheres_in_the_crystal_μB": {"Ni": 1.7}}, "ground_state": {"method": "r²SCAN+U", "program": "dft", "energy_above_hull_meV_per_atom": 0, "magnetic_order": "antiferromagnetic"}, "notes_on_the_results": {"notes": ["Relaxing forms new Se–O bonds of 1.73 Å in place of severed ones.", "It moves O atoms by up to 1.1 Å, so the values are of a face that has rearranged, and may no longer end as it was cut."]}, "run_times": {"this_property": ["The learned potential PET-OMat, first guess at the structure, which DFT may not use (60 atoms): 15 s on 4 vCPUs (AMD EPYC).", "The learned potential PET-OMat, screening and relaxations of candidate slabs, 6 runs: from 17 s (at most 96 atoms) to 23 min (at most 200 atoms, 12 faces) on 16 vCPUs (AMD EPYC), summing to 38 min.", "r²SCAN+U relaxation in a fixed cell, 6 runs (spin-polarised, cell with vacuum): from 3.1 min (120 atoms, 4 k-points, 5 steps) to 9.6 min (180 atoms, 4 k-points, 8 steps) on 16 vCPUs (AMD EPYC), summing to 37 min.", "r²SCAN+U single point, 12 runs (spin-polarised): from 29 s (60 atoms, 18 k-points) to 5.1 min (180 atoms, 4 k-points, cell with vacuum) on 16 vCPUs (AMD EPYC), summing to 28 min.", "r²SCAN+U single point with band energies, 5 runs (spin-polarised): from 21 s (60 atoms, 8 k-points, bands at 1 k-point) to 16 min (180 atoms, 6 k-points, bands at 17 k-points, cell with vacuum) on 16 vCPUs (AMD EPYC), summing to 39 min.", "HSE06 single point with band energies (60 atoms, 6 k-points, bands at 3 k-points, spin-polarised): 82 s on 32 vCPUs (AMD EPYC).", "HSE06 single point, 3 runs (120 atoms, 2 k-points, spin-polarised, cell with vacuum): 9.2 to 12 min each on 16 vCPUs (AMD EPYC), summing to 31 min.", "Together these used 47 vCPU-hours.", "These runs were for 3 cuts of its faces together."]}}